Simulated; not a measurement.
{"formula": "HoV6Sn6", "space_group": "P6/mmm", "property": "plasma frequency and Fermi velocity", "method": {"name": "r²SCAN", "program": "Our DFT code and BoltzTraP2 26.3.1", "known_error": "In our tests on 28 metals, its plasma frequencies missed the measured ones by 13% in the median and were mostly too high, most of all in the magnets Fe and FeSn, at 1.7 and 2.6 times the measured."}, "notes": ["BoltzTraP2 interpolated the bands from 198 irreducible k-points. The sums over the Fermi surface are at 300 K, without spin–orbit coupling. The plasma frequency is Drude's, unscreened. All electrons are taken to have one mean free path λ, which isn't calculated. Correlations that make electrons heavier are left out.", "The remaining notes are on the crystal's structure and ground state.", "Ho is calculated as trivalent, with its 4f electrons held in the core, so their moment and levels are left out. Its PAW file is pslibrary's, regenerated with an added f projector that was set by agreement with VASP.", "r²SCAN puts grey tin, the reference for Sn, about 0.1 eV per atom too far below white tin, the metal (against the real difference in Mehl et al., arXiv:2010.07168). So a metal's formation energy can be about 0.1 eV too high for each Sn atom, as our fit to measured intermetallics also finds, with a wide scatter. That changes its energy above the hull only where elemental Sn is a competing phase.", "The ground state's values with spin–orbit coupling are our DFT code's without it, plus the changes that VASP finds in r²SCAN, since our DFT code can't add it with our PAW files that hold 4f electrons in the core."], "structure": {"cell": {"a": 5.469, "c": 9.212}, "sites": [["Ho", "1a", 0, 0, 0], ["V", "6i", 0.5, 0, 0.2484], ["Sn", "2c", "1/3", "2/3", 0], ["Sn", "2d", "1/3", "2/3", 0.5], ["Sn", "2e", 0, 0, 0.3286]], "relaxed_in": "r²SCAN", "starting_structure": "a calculated one from the Open Quantum Materials Database"}, "values": {"plasma_frequency_eV": 1.92, "rms_fermi_velocity_1e5_m_per_s": 3.08, "resistivity_times_mean_free_path_1e-16_ohm_m2": 44.5, "lowest_plasma_frequency_eV": 1.67, "highest_plasma_frequency_eV": 2.03, "resistivity_times_mean_free_path_along_best_axis_1e-16_ohm_m2": 40.7, "resistivity_times_mean_free_path_along_worst_axis_1e-16_ohm_m2": 54.9}, "ground_state": {"method": "r²SCAN", "program": "our DFT code", "energy_above_hull_meV_per_atom": 2, "magnetic_order_without_4f_moments": "none"}, "notes_on_the_results": {"notes": ["The plasma frequency is 2.03 eV in the ab plane and 1.67 along c, with a root mean square of 1.92. On their own k-mesh, these sums have 0.27 states per eV and atom at the Fermi level.", "The resistivity times λ is 40.7 × 10⁻¹⁶ Ω m² in the ab plane and 54.9 along c, with a harmonic mean of 44.5."]}, "run_times": {"this_property": ["Our DFT code, r²SCAN single point with band energies (13 atoms, 245 k-points, bands at 36 k-points): 22 s on 4 vCPUs (AMD EPYC).", "Our DFT code, r²SCAN single point with band energies, 4 runs (13 atoms, 245 k-points): from 13 s (bands at 76 k-points) to 44 s (bands at 320 k-points) on 16 vCPUs (AMD EPYC), summing to 98 s.", "BoltzTraP2, band interpolation and Boltzmann transport, 3 runs (13 atoms, 9 bands): from 3 s (36 irreducible k-points) to 3 s (198 irreducible k-points) on 4 vCPUs (Intel Xeon), summing to 9 s.", "Together these used 28 vCPU-minutes."]}}